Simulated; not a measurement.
{"material": "amorphous SiO₂/largely crystalline HfO₂ with an oxide layer of Li, at 10.9×10¹⁴ cations/cm²", "family": "thinner and thicker dipole layers between amorphous silica and largely crystalline hafnia", "design": {"dopant": "Li", "codopant": null, "share": 50, "cations": 12}, "added_cations_1e14_per_cm2": {"Li": 10.88}, "method": "Learned potentials made this structure. NEP89 quenched the two films, and PET-MAD relaxed them, and then, with every mass set to 25 u, melted the middle of the stack at 5000 K, held it at 3200 K for 4.5 ps, cooled it to 1400 K in 9 ps and then to 100 K, and relaxed it. r²SCAN at 500 eV (PAW, Γ point, dipole correction) then relaxed it for up to 12 steps, towards 0.12 eV/Å. Atoms tagged 0 stayed where the potentials put them, and those tagged 2 moved as one body. The undoped stacks' and crystalline oxides' values were calculated beforehand in the DFT code, with the same PAW files. A threshold shift is the vacuum step of a blank, which is the same stack with a layer of HfO₂, less this stack's. The blank's layer has as many cations as this one. What HSE06 adds to the blank is taken from a blank with eight. No cell was tested for whether bonds still join the silica to the hafnia.", "check_against_measurements": "At this dose the method failed its check. With La, Al and Y, mean shifts from the blank were 0.37 V off, where predicting no shift gives 0.29, though the three came out in the measured order. From the stack with no layer, which wasn't the check's zero, they were 0.20 V off. The measured values were interpolated or scaled from other doses, and the other elements and quantities are unchecked at this one. No measured shift was compared for Li.", "limits": "There is no silicon channel, gate metal or fixed charge, and the layer was put at the interface by hand. The potentials have no explicit long-range electrostatics. PET-MAD's energies favour large dipoles more than r²SCAN's do, so it probably exaggerates differences between layers. The slab's free faces can set its gap. The melt's height is fixed by an assumed volume for each oxide, which the added thickness mostly repeats.", "note": "This is one small glass. Its step scatters from glass to glass by 0.6 to 1.2 V, depending on the layer, so only the mean of many is a prediction. A state's shares are as the DFT code divides it among the atoms, and another division would give other shares.", "zero_of_the_shifts": "The blank only adds HfO₂ to HfO₂, which should shift nothing, yet its vacuum step lies 0.41 ± 0.05 V from that of the stack with no layer, for an unknown cause. So the zero of these shifts is unsure by about that much, and those from the blank were mostly more negative than the measured ones.", "threshold_shift_of_all_cells_V": {"mean": -1.073, "standard_error": 0.085, "cells": 125, "mean_from_the_stack_with_no_layer": -0.671}, "r2SCAN": {"vacuum_step_hafnia_less_silica_eV": -1.175, "slab_gap_eV": 4.047, "highest_filled_state_shares": {"O": 0.93, "Si": 0.02, "Hf": 0.03, "Li": 0.02}, "lowest_empty_state_shares": {"O": 0.39, "Si": 0.0, "Hf": 0.61, "Li": 0.0}, "threshold_shift_V": -0.849, "largest_force_left_eV_per_angstrom": 0.117, "dopants": {"Li": {"effective_coordination_number": 3.22, "oxygen_bond_angstrom": 1.962, "share_of_its_oxygens_on_Si": 0.69, "share_of_its_oxygens_on_Hf": 0.38}}, "Si_O_Si_bridges": 43, "oxygens_on_one_Si": 12, "O_O_bonds": 0}, "structure_from_the_learned_potentials": {"cell_angstrom": [10.5, 10.5, 28.0], "elements": "O Si Si Si O O O Si O O O O O O O Si O O Si Si O O Si O O Si O O Si O Si O Si O Si O O O Si O O O O O Si Si O O O Si O O O O Si O O Si O O O O O Si O Si O Si Si Si O O O O O Hf O Hf O O Hf Hf Hf Hf Hf O O O Hf O O O O Hf O Hf O O O O O O O O O O O O O Hf O Hf Hf O Hf Hf O O O O Hf Hf O O O Hf O O Hf O Hf Hf Hf O O O Hf O O O O Hf O O Li Li Li Li O O Li Li Li Li O O Li Li Li O O Li", "tags": "111010100110101011000100100011101000011111101111011010101000010100111010111121111111212121222221221212221222122122211111211122211122221122122121111111111111111111", "positions_angstrom": [[3.526, 4.842, 13.802], [7.459, 9.16, 10.379], [3.294, 6.258, 13.129], [6.634, 8.382, 7.482], [2.221, 2.959, 10.963], [3.826, 2.789, 8.797], [9.068, 8.865, 10.278], [9.465, 2.589, 8.25], [0.504, 2.255, 7.786], [8.612, 8.436, 14.721], [1.168, 8.579, 10.189], [0.215, 10.23, 7.743], [6.73, 8.049, 11.305], [9.564, 5.928, 6.062], [7.257, 0.167, 10.899], [0.152, 10.073, 6.108], [0.095, 4.209, 11.009], [6.433, 2.732, 10.556], [8.408, 1.641, 5.813], [4.251, 2.934, 7.257], [5.741, 6.997, 7.484], [5.236, 9.583, 14.314], [5.97, 5.375, 7.405], [7.142, 5.053, 6.341], [6.727, 5.324, 11.336], [5.689, 0.572, 6.075], [8.088, 7.968, 6.938], [10.138, 7.206, 8.373], [0.451, 2.594, 10.841], [0.689, 9.121, 14.681], [5.998, 4.277, 10.335], [8.391, 1.663, 7.448], [3.084, 3.877, 9.84], [6.766, 9.087, 8.924], [2.854, 0.858, 6.12], [1.548, 0.157, 5.448], [4.211, 0.313, 5.405], [1.171, 1.028, 9.988], [10.311, 7.832, 9.899], [9.881, 6.657, 13.095], [1.968, 6.136, 12.053], [8.095, 2.16, 12.424], [2.2, 5.044, 9.248], [4.683, 4.481, 6.958], [9.734, 9.664, 14.932], [6.312, 6.684, 12.1], [7.151, 6.702, 13.483], [9.567, 2.359, 9.839], [3.076, 2.492, 6.196], [4.714, 0.541, 13.798], [10.268, 6.447, 10.712], [6.43, 4.784, 8.84], [9.272, 0.275, 13.827], [9.149, 4.119, 7.853], [8.64, 6.891, 14.109], [2.651, 0.53, 7.731], [0.546, 4.496, 13.336], [9.586, 7.378, 6.839], [9.504, 0.503, 5.414], [8.792, 3.213, 5.414], [6.974, 1.133, 5.224], [4.408, 4.441, 10.626], [6.045, 9.573, 6.569], [6.845, 1.569, 11.627], [5.433, 1.809, 7.111], [8.686, 4.574, 6.359], [5.637, 1.251, 12.627], [9.374, 1.827, 13.34], [0.325, 5.549, 12.059], [1.196, 0.878, 8.365], [4.666, 1.575, 15.063], [10.424, 8.464, 5.942], [5.162, 5.075, 18.268], [9.535, 10.358, 16.413], [8.382, 2.582, 19.12], [8.494, 6.702, 17.322], [10.165, 1.314, 20.961], [0.155, 4.293, 15.245], [4.887, 7.995, 19.14], [10.079, 2.402, 17.242], [4.969, 1.305, 17.086], [10.018, 3.816, 18.665], [10.148, 9.286, 18.638], [6.568, 9.128, 18.564], [6.665, 5.093, 22.349], [4.918, 10.423, 18.642], [4.916, 9.045, 22.714], [1.295, 6.034, 15.37], [4.916, 7.677, 21.243], [3.112, 8.077, 17.01], [3.161, 3.842, 20.763], [6.665, 6.56, 20.955], [10.168, 3.842, 20.766], [10.164, 5.091, 22.352], [3.163, 1.313, 20.958], [8.304, 1.244, 17.338], [4.912, 3.796, 22.714], [1.418, 9.041, 22.715], [8.784, 5.886, 15.395], [10.164, 6.561, 20.959], [6.67, 0.022, 16.842], [1.417, 3.795, 22.726], [1.414, 0.984, 22.776], [8.415, 0.988, 22.775], [6.712, 2.591, 17.084], [8.411, 6.239, 22.773], [6.672, 3.84, 20.766], [4.916, 0.986, 22.768], [2.544, 5.654, 18.199], [4.916, 2.427, 21.242], [6.672, 9.09, 20.76], [1.668, 1.759, 17.18], [1.414, 7.676, 21.24], [1.414, 6.238, 22.773], [8.416, 7.678, 21.241], [1.455, 6.851, 17.116], [4.995, 2.584, 19.154], [10.141, 7.874, 17.166], [3.465, 2.856, 17.136], [1.478, 2.941, 18.958], [10.165, 10.338, 22.346], [3.114, 9.373, 18.546], [1.168, 0.088, 18.47], [8.216, 5.08, 18.476], [3.167, 6.562, 20.959], [6.667, 10.342, 22.345], [10.167, 9.091, 20.759], [8.388, 10.412, 18.805], [6.62, 3.837, 18.669], [8.418, 7.867, 19.112], [1.414, 2.429, 21.25], [8.417, 2.431, 21.248], [3.164, 10.338, 22.345], [8.42, 3.796, 22.724], [10.476, 5.201, 17.356], [3.011, 7.678, 13.877], [3.164, 5.09, 22.35], [6.669, 1.312, 20.955], [3.111, 0.32, 16.959], [4.917, 6.238, 22.776], [8.418, 9.045, 22.716], [3.452, 4.059, 18.715], [3.164, 9.09, 20.758], [6.837, 7.772, 17.033], [2.133, 9.606, 13.78], [3.519, 3.434, 15.15], [3.905, 8.502, 15.332], [4.315, 8.696, 12.89], [9.361, 2.809, 14.595], [3.325, 0.24, 12.993], [2.258, 3.77, 12.892], [0.26, 5.16, 9.271], [4.43, 6.74, 17.868], [6.729, 9.108, 15.399], [4.696, 6.796, 12.291], [1.387, 8.049, 19.098], [1.094, 7.396, 14.114], [2.802, 1.094, 11.405], [2.245, 6.787, 10.209], [0.159, 1.805, 12.264], [1.533, 2.885, 15.51], [0.278, 10.112, 10.878]]}, "structure_after_r2SCAN": {"cell_angstrom": [10.5, 10.5, 28.0], "elements": "O Si Si Si O O O Si O O O O O O O Si O O Si Si O O Si O O Si O O Si O Si O Si O Si O O O Si O O O O O Si Si O O O Si O O O O Si O O Si O O O O O Si O Si O Si Si Si O O O O O Hf O Hf O O Hf Hf Hf Hf Hf O O O Hf O O O O Hf O Hf O O O O O O O O O O O O O Hf O Hf Hf O Hf Hf O O O O Hf Hf O O O Hf O O Hf O Hf Hf Hf O O O Hf O O O O Hf O O Li Li Li Li O O Li Li Li Li O O Li Li Li O O Li", "tags": "111010100110101011000100100011101000011111101111011010101000010100111010111121111111212121222221221212221222122122211111211122211122221122122121111111111111111111", "positions_angstrom": [[3.612, 4.856, 13.745], [7.504, 9.172, 10.356], [3.361, 6.263, 13.06], [6.634, 8.382, 7.482], [2.243, 2.969, 10.944], [3.826, 2.789, 8.797], [9.107, 8.864, 10.26], [9.465, 2.589, 8.25], [0.504, 2.255, 7.786], [8.707, 8.408, 14.666], [1.207, 8.606, 10.16], [0.215, 10.23, 7.743], [6.796, 8.067, 11.305], [9.564, 5.928, 6.062], [7.336, 0.185, 10.86], [0.152, 10.073, 6.108], [0.115, 4.203, 10.968], [6.487, 2.739, 10.532], [8.408, 1.641, 5.813], [4.251, 2.934, 7.257], [5.741, 6.997, 7.484], [5.312, 9.567, 14.251], [5.97, 5.375, 7.405], [7.142, 5.053, 6.341], [6.788, 5.324, 11.313], [5.689, 0.572, 6.075], [8.088, 7.968, 6.938], [10.138, 7.206, 8.373], [0.478, 2.592, 10.819], [0.775, 9.122, 14.581], [6.031, 4.276, 10.333], [8.391, 1.663, 7.448], [3.112, 3.884, 9.836], [6.766, 9.087, 8.924], [2.854, 0.858, 6.12], [1.548, 0.157, 5.448], [4.211, 0.313, 5.405], [1.189, 1.034, 9.98], [10.354, 7.842, 9.879], [9.936, 6.644, 13.036], [2.032, 6.11, 12.003], [8.145, 2.177, 12.415], [2.242, 5.053, 9.227], [4.683, 4.481, 6.958], [9.816, 9.645, 14.856], [6.383, 6.687, 12.072], [7.208, 6.683, 13.463], [9.576, 2.348, 9.834], [3.076, 2.492, 6.196], [4.788, 0.524, 13.736], [10.35, 6.454, 10.68], [6.43, 4.784, 8.84], [9.308, 0.239, 13.753], [9.149, 4.119, 7.853], [8.71, 6.864, 14.063], [2.651, 0.53, 7.731], [0.598, 4.48, 13.292], [9.586, 7.378, 6.839], [9.504, 0.503, 5.414], [8.792, 3.213, 5.414], [6.974, 1.133, 5.224], [4.442, 4.425, 10.63], [6.045, 9.573, 6.569], [6.917, 1.579, 11.592], [5.433, 1.809, 7.111], [8.686, 4.574, 6.359], [5.707, 1.247, 12.579], [9.43, 1.804, 13.308], [0.385, 5.536, 12.017], [1.196, 0.878, 8.365], [4.752, 1.556, 14.999], [10.424, 8.464, 5.942], [5.264, 5.035, 18.188], [9.643, 10.346, 16.33], [8.487, 2.549, 19.049], [8.61, 6.672, 17.268], [10.279, 1.291, 20.885], [0.233, 4.269, 15.202], [5.005, 7.959, 19.06], [10.184, 2.388, 17.173], [5.076, 1.282, 17.017], [10.121, 3.779, 18.594], [10.26, 9.259, 18.57], [6.678, 9.094, 18.477], [6.779, 5.07, 22.273], [5.022, 10.385, 18.554], [5.03, 9.022, 22.638], [1.381, 6.021, 15.298], [5.03, 7.654, 21.167], [3.215, 8.041, 16.928], [3.275, 3.82, 20.687], [6.779, 6.538, 20.879], [10.282, 3.819, 20.69], [10.278, 5.068, 22.276], [3.277, 1.29, 20.882], [8.411, 1.217, 17.264], [5.026, 3.773, 22.638], [1.532, 9.019, 22.639], [8.87, 5.85, 15.332], [10.278, 6.538, 20.883], [6.779, -0.005, 16.774], [1.531, 3.772, 22.65], [1.528, 0.961, 22.7], [8.529, 0.965, 22.699], [6.825, 2.566, 17.006], [8.525, 6.217, 22.697], [6.786, 3.817, 20.69], [5.03, 0.963, 22.692], [2.638, 5.604, 18.117], [5.029, 2.404, 21.166], [6.786, 9.067, 20.684], [1.775, 1.737, 17.098], [1.528, 7.653, 21.165], [1.528, 6.215, 22.697], [8.53, 7.656, 21.165], [1.559, 6.819, 17.045], [5.11, 2.549, 19.076], [10.246, 7.854, 17.092], [3.568, 2.828, 17.056], [1.588, 2.902, 18.885], [10.279, 10.316, 22.27], [3.215, 9.344, 18.461], [1.274, 0.053, 18.398], [8.325, 5.042, 18.408], [3.281, 6.539, 20.883], [6.781, 10.319, 22.269], [10.281, 9.068, 20.683], [8.506, 10.387, 18.733], [6.726, 3.81, 18.592], [8.535, 7.833, 19.04], [1.528, 2.406, 21.174], [8.531, 2.408, 21.172], [3.278, 10.315, 22.269], [8.534, 3.773, 22.649], [10.568, 5.182, 17.294], [3.075, 7.69, 13.784], [3.278, 5.068, 22.274], [6.782, 1.29, 20.88], [3.213, 0.295, 16.893], [5.031, 6.216, 22.7], [8.532, 9.022, 22.64], [3.56, 4.022, 18.638], [3.278, 9.067, 20.682], [6.965, 7.747, 16.956], [2.224, 9.56, 13.672], [3.63, 3.424, 15.074], [3.988, 8.457, 15.248], [4.411, 8.686, 12.808], [9.446, 2.759, 14.587], [3.406, 0.225, 12.921], [2.33, 3.788, 12.844], [0.303, 5.171, 9.232], [4.526, 6.697, 17.795], [6.817, 9.089, 15.337], [4.766, 6.794, 12.224], [1.496, 8.015, 19.023], [1.16, 7.382, 14.044], [2.863, 1.096, 11.34], [2.283, 6.802, 10.165], [0.208, 1.797, 12.241], [1.636, 2.885, 15.442], [0.298, 10.12, 10.873]]}, "run_times": ["melt and quench of 2 cells with the learned potential PET-MAD, 64 runs (162 atoms): 2,382 to 5,534 s each on 4 vCPUs (AMD EPYC, Intel Xeon).", "r²SCAN relaxation, 125 runs (162 atoms): 84 to 815 s each on 16 vCPUs (AMD EPYC, Intel Xeon).", "HSE06 single point, 4 runs (162 atoms): 413 to 590 s each on 16 vCPUs (AMD EPYC)."]}